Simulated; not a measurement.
{"formula": "Ca3Cm2Sb3O14", "space_group": "P-1", "property": "Mössbauer parameters", "of": {"nucleus": "121Sb"}, "method": {"name": "r²SCAN", "program": "dft", "known_error": "In our tests its isomer shifts missed 16 measured ones by 0.5 mm/s on average, and its quadrupole couplings missed 83 measured ones of various elements, three of them Sb's, by 10% in the median."}, "notes": ["The parameters are for atoms at rest. Velocities are for the γ ray of 37.13 keV. The coupling is eQVzz, for the ground level's tabulated quadrupole moment Q of −543 mb (Stone, IAEA, INDC(NDS)-0833, 2021). A site's number counts its element's sites in the structure's order.", "The hyperfine field rests on the calculated magnetic order, leaves out its orbital and dipolar parts, and isn't given as a value. At Sb in Pd₂MnSb it was 15% too large (Phys. Rev. C 13, OSTI 7362589).", "The isomer shift is against InSb, from the density at the nucleus by a straight line that is fitted to the measured shifts of 16 sites. In our tests that line put InSb itself at +0.47 mm/s, and not at zero. How well it ranks similar crystals hasn't been tested.", "Spin–orbit coupling is left out, which can move the gradients at and beside Cm and Sb. In our tests it moved some heavy elements' by next to nothing, and Bi's in Bi₂Se₃ by over half.", "The gradients are those of the magnetic state, whose order, uneven filling of the orbitals or slight distortion can give a site a gradient or an asymmetry that the structure's symmetry forbids.", "The remaining notes are on the crystal's structure and ground state.", "Nearly all the compounds of Cm from which the hull is built are copies of like elements' compounds, so a missing competing phase is likelier than usual.", "A partly filled 5f shell has several states in r²SCAN, and a calculation can end in one that is up to 0.1 eV per atom above the lowest, with another gap and another ranking of the magnetic orders. An order of the 5f electrons can distort a crystal far more here than it really does: in our tests it strained a cubic one by 3.5%.", "The ground state's moments on curium are the spins alone, without the orbital moments that spin–orbit coupling brings. The real moments on curium, and their order, may be quite different, or they may vanish.", "r²SCAN can choose the wrong magnetic order in a metal."], "caution": "The crystal's structure or ground state is in some doubt; see the notes after the results.", "structure": {"cell": {"a": 7.379, "b": 7.406, "c": 7.435, "alpha": 60.22, "beta": 60.77, "gamma": 60.55}, "sites": [["Ca", "1a", 0, 0, 0], ["Ca", "1d", 0.5, 0, 0], ["Ca", "1g", 0, 0.5, 0.5], ["Cm", "1e", 0.5, 0.5, 0], ["Cm", "1f", 0.5, 0, 0.5], ["Sb", "1b", 0, 0, 0.5], ["Sb", "1c", 0, 0.5, 0], ["Sb", "1h", 0.5, 0.5, 0.5], ["O", "2i", 0.0912, 0.1858, 0.1863], ["O", "2i", 0.1021, 0.1259, 0.5957], ["O", "2i", 0.1055, 0.593, 0.1248], ["O", "2i", 0.3145, 0.4087, 0.812], ["O", "2i", 0.3178, 0.8156, 0.4108], ["O", "2i", 0.3738, 0.4039, 0.398], ["O", "2i", 0.3925, 0.8517, 0.8823]], "relaxed_in": "r²SCAN", "starting_structure": "a guess, made by putting other elements into another crystal's structure, with its cell estimated from like compounds, by learned potentials and a fit to DFT's volumes"}, "values": {"sites": {"Sb1": {"isomer_shift_mm_per_s": 8.18, "quadrupole_coupling_mm_per_s": 6.0, "Vzz_1e21_V_per_m2": -13.7, "asymmetry": 0.46, "Vzz_axis": "towards a neighbouring O", "contact_hyperfine_field_T": null}, "Sb2": {"isomer_shift_mm_per_s": 8.24, "quadrupole_coupling_mm_per_s": 5.87, "Vzz_1e21_V_per_m2": -13.4, "asymmetry": 0.48, "Vzz_axis": "towards a neighbouring O", "contact_hyperfine_field_T": null}, "Sb3": {"isomer_shift_mm_per_s": 8.29, "quadrupole_coupling_mm_per_s": 4.36, "Vzz_1e21_V_per_m2": -9.94, "asymmetry": 0.37, "Vzz_axis": "towards a neighbouring O", "contact_hyperfine_field_T": null}}, "mean_isomer_shift_mm_per_s": 8.24}, "ground_state": {"method": "r²SCAN", "program": "dft", "energy_above_hull_meV_per_atom": 0, "magnetic_order": "ferromagnetic", "kind_of_order_is_decided_in_this_method": false}, "notes_on_the_results": {"notes": ["At Sb1 the calculation gives a contact hyperfine field of +5.3 T, counted as positive along the crystal's net spin moment.", "At Sb2 the calculation gives a contact hyperfine field of +4.6 T, counted as positive along the crystal's net spin moment.", "At Sb3 the calculation gives a contact hyperfine field of +6.8 T, counted as positive along the crystal's net spin moment.", "By Löwdin's projections, Sb1's valence shell holds 0.97 s and 1.77 p electrons, of which the p orbital along the axis of Vzz holds 0.60 electrons, and the two across it 0.58 each on average; Sb2's valence shell holds 0.97 s and 1.77 p electrons, of which the p orbital along the axis of Vzz holds 0.60 electrons, and the two across it 0.58 each on average; Sb3's valence shell holds 0.97 s and 1.77 p electrons, of which the p orbital along the axis of Vzz holds 0.60 electrons, and the two across it 0.59 each on average. These counts move charge from anions to cations, so they compare only between sites with like neighbours, and to about 0.03 electron. In our tests an imbalance of under 0.2 electron followed the gradient poorly. In a few test crystals an s electron was worth about −19 mm/s of shift, and a p electron +1.", "The remaining notes are on the crystal's structure and ground state.", "The crystal's relaxation began in space group C2/m with 22 atoms in the primitive cell, and didn't keep that symmetry.", "The magnetic order is undecided, since an order that lay near or below parallel spins in rougher runs has no final run on this structure.", "r²SCAN puts the filled 5f levels of curium too high and the empty ones too low, which can close a gap, and then makes its magnetic order unreliable. Such salts are usually insulators, so the real crystal may well have a gap.", "Spin–orbit coupling takes the ground state's density of states at the Fermi level from 0.05 to 0.14 per eV per atom."]}, "run_times": {"this_property": ["r²SCAN single point with electric field gradients, 2 runs (44 atoms, spin-polarised): 6.0 min (108 k-points) and 15 min (196 k-points) on 16 vCPUs (Intel Xeon).", "r²SCAN single point (44 atoms, 168 k-points, spin-polarised): 11 min on 16 vCPUs (Intel Xeon).", "Together these used 8.7 vCPU-hours."]}}